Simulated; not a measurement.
{"formula": "CoW2Cl10", "space_group": "Cc", "property": "orbital make-up of the electronic states", "method": {"name": "r²SCAN+U+rVV10 (U = 2.3 eV on Co and 3 eV on W), with Löwdin's projections of the states", "program": "our DFT code", "known_error": "In our tests on eleven compounds of Cr to Ni, VASP's U, which acts on other orbitals than our DFT code's, gave the d states 1 to 9 points more of the valence edge, in one made the lowest empty state another band's, and moved the d states' centre up by up to 0.4 eV and the anion's p down by up to 0.6 in the five where those were compared, while another choice of orbitals often changes a share by 10 to 60% of itself."}, "notes": ["Our DFT code projects the states on free atoms' orbitals, made orthogonal by Löwdin's method, and our own script averages over energy, so counts and shares are approximate.", "A shell's centre is the mean energy of the middle 80% of its filled states, over all its element's atoms, and its marks are the means around their 10% and 90% points. Its count includes its share of the bonds, so a formally empty shell has one too.", "Energies are from the valence-band top, and states are counted down to −12 eV, or −17 for W 5d and Cl 3p. A shell may have gaps between its marks, so its centre is a mean and needn't be a level. Weight in a distant band can pull a mark far out, and the centre too.", "The U lowers the filled states of the shell that it acts on and raises the empty ones, so these figures depend on its size.", "The shares of the highest filled and the lowest empty state are means over any states that are degenerate with them. Those within 0.3 eV can differ, since a flatter band nearby can outweigh that state.", "The rest of the states lies in shells that aren't named, such as most elements' outer s, or in no orbital, as between the atoms. Most metals' empty p shells aren't projected on, so their neighbours' counts and shares take in part of that weight.", "These states are calculated without spin–orbit coupling, which would split W 5d.", "The remaining notes are on the crystal's structure and ground state.", "The magnetic orders were compared without spin–orbit coupling, which is strong on W, and can change which is lowest.", "r²SCAN+U+rVV10 can choose the wrong magnetic order, or give one to a crystal that really has none.", "With a U, an order of the d orbitals can distort a crystal far more than it really does."], "caution": "The crystal's structure or ground state is in some doubt; see the notes after the results.", "values": {"filled_shells": {"Co 3d": {"electrons_per_atom": 7.2, "centre_eV": -3.59, "lower_mark_eV": -5.4, "upper_mark_eV": -1.2}, "W 5d": {"electrons_per_atom": 4.3, "centre_eV": null, "lower_mark_eV": null, "upper_mark_eV": -0.2}, "Cl 3p": {"electrons_per_atom": 5.4, "centre_eV": -3.21, "lower_mark_eV": -5.3, "upper_mark_eV": -1.5}}, "shares_within_0.3_eV_of_the_valence_band_top_percent": {"W 5d": 49, "Cl 3p": 46, "Co 3d": 3, "the rest": 2}, "shares_within_0.3_eV_of_the_conduction_band_bottom_percent": {"W 5d": 63, "Cl 3p": 35, "the rest": 2}, "shares_of_the_highest_filled_state_percent": {"Cl 3p": 48, "W 5d": 48, "Co 3d": 3, "the rest": 1}, "shares_of_the_lowest_empty_state_percent": {"W 5d": 67, "Cl 3p": 30, "the rest": 3}, "other_spins_edge_below_the_valence_band_top_eV": 0.91, "other_spins_edge_above_the_conduction_band_bottom_eV": 0.73, "top_and_bottom_have_opposite_spins": false}, "structure": {"cell": {"a": 6.169, "b": 17.815, "c": 11.764, "beta": 101.45}, "sites": [["Co", "4a", 0, 0.0404, 0], ["W", "4a", 0.0034, 0.2452, 0.0012], ["W", "4a", 0.0045, 0.4516, 0.0019], ["Cl", "4a", 0.1123, 0.1524, 0.8833], ["Cl", "4a", 0.1165, 0.3452, 0.8838], ["Cl", "4a", 0.1359, 0.0466, 0.3784], ["Cl", "4a", 0.1365, 0.4533, 0.3837], ["Cl", "4a", 0.1605, 0.2486, 0.388], ["Cl", "4a", 0.3468, 0.2506, 0.1142], ["Cl", "4a", 0.3669, 0.045, 0.1197], ["Cl", "4a", 0.3739, 0.4533, 0.1253], ["Cl", "4a", 0.3921, 0.1549, 0.6192], ["Cl", "4a", 0.3931, 0.3473, 0.619]], "relaxed_in": "r²SCAN+U+rVV10 (U = 2.3 eV on Co and 3 eV on W)", "starting_structure": "a calculated one from the Materials Project"}, "ground_state": {"method": "r²SCAN+U+rVV10", "program": "our DFT code", "energy_above_hull_meV_per_atom": 18, "magnetic_order": "ferrimagnetic", "kind_of_order_is_decided_in_this_method": false}, "notes_on_the_results": {"notes": ["Part of W 5d lies far down, among the s bands, which pull its lower mark down to −9.4 eV, and can pull its centre too, which comes out at −3.78 eV, so neither is given as a value.", "The remaining notes are on the crystal's structure and ground state.", "The crystal's relaxation moved far from the starting structure.", "The crystal's structure is within 0.1 Å of space group C2/c.", "The crystal's relaxation began in space group C2/c with 26 atoms in the primitive cell, and didn't keep that symmetry.", "The magnetic order is undecided, since the lowest states are too close to rank with confidence.", "The electrons with a U may settle in several states, and this is the lowest that a search found in this cell.", "The gap in r²SCAN+U+rVV10 may be too narrow, but a U on Mo or W can also open a gap in a crystal that is really a metal."]}, "run_times": {"this_property": ["Our DFT code, r²SCAN+U+rVV10 single point with density of states (26 atoms, 75 k-points, 500-point k-mesh for the density of states, spin-polarised): 20 min on 16 vCPUs (AMD EPYC)."]}}